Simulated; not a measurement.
{"formula": "Sr3CuIrO6", "space_group": "C2/c", "property": "magnetic ground state among collinear orders", "method": {"name": "r²SCAN", "program": "The DFT code, and the DFT code for spin–orbit coupling, in r²SCAN's locally collinear form", "known_error": "On insulators without a U in our tests, it told rightly whether a magnet has a net moment or is an antiferromagnet in 124 of 135, missed measured ordered moments by 0.4 μB on average, and gave an order to 9 of 22 that really have none."}, "notes": ["The moments are spins alone, and a site's is that within a sphere whose radius is about 0.4 of its atom's shortest bond. That holds only a third to three quarters of a 4d or 5d ion's spin.", "A label such as O1 counts that element's sites, in the structure's order.", "The values with spin–orbit coupling rest on a further run, with no atom moved and the spins started along c. All the others leave it out.", "The ground state's two gaps alone don't show whether spin–orbit coupling has inverted the bands.", "The magnetic orders were compared without spin–orbit coupling, which is strong on Ir, and can change which is lowest."], "caution": "Some of these results are doubtful; see the notes after them.", "structure": {"cell": {"a": 9.298, "b": 9.752, "c": 6.696, "beta": 91.3}, "sites": [["Sr", "4e", 0, 0.1034, 0.25], ["Sr", "8f", 0.1858, 0.4239, 0.3762], ["Cu", "4e", 0, 0.6874, 0.25], ["Ir", "4c", 0.25, 0.25, 0], ["O", "8f", 0.057, 0.3412, 0.0351], ["O", "8f", 0.1463, 0.0758, 0.9297], ["O", "8f", 0.2111, 0.3179, 0.7159]], "relaxed_in": "r²SCAN", "starting_structure": "a measured one from the Crystallography Open Database"}, "values": {"magnetic_order": "antiferromagnetic", "kind_of_order_is_decided_in_this_method": true, "net_moment_μB_per_formula_unit": 0.0, "site_moments_μB": {"Cu": [0.59, -0.59], "Ir": [0.46, -0.46], "O1": [0.12, -0.12, 0.06, -0.06], "O2": [0.08, -0.08], "O3": [0.1, -0.1, 0.08, -0.08]}, "with_spin_orbit": {"sizes_of_spin_moments_μB": {"Cu": 0.61, "Ir": 0.26}, "net_spin_moment_μB_per_formula_unit": 0.47}, "without_it_on_the_same_k_points": {"sizes_of_spin_moments_μB": {"Cu": 0.6, "Ir": 0.47}, "net_spin_moment_μB_per_formula_unit": 0.0}, "list_of_orders": [{"order": "spins opposed in half of the Cu–Ir pairs at 2.90 Å, none of the Cu–Cu pairs at 4.96 Å and all of the Ir–Ir pairs at 5.67 Å", "energy_meV_per_magnetic_atom": -3.4}, {"order": "the ground state's order (spins opposed in half of the Cu–Ir pairs at 2.90 Å, all of the Cu–Cu pairs at 4.96 Å and all of the Ir–Ir pairs at 5.67 Å)", "energy_meV_per_magnetic_atom": -3.2}, {"order": "spins opposed in none of the Cu–Ir pairs at 2.90 Å, all of the Cu–Cu pairs at 4.96 Å and none of the Ir–Ir pairs at 5.67 Å", "energy_meV_per_magnetic_atom": -0.4}, {"order": "parallel spins", "energy_meV_per_magnetic_atom": 0}, {"order": "Cu opposed to Ir (spins opposed in all of the Cu–Ir pairs at 2.90 Å, none of the Cu–Cu pairs at 4.96 Å and none of the Ir–Ir pairs at 5.67 Å)", "energy_meV_per_magnetic_atom": 11.3}]}, "measured": ["Measured: saturation moment per atom 0.05455 μB (chain structure of alternating CuO4 plaquettes and IrO6 octahedra, magnetization)."], "ground_state": {"method": "r²SCAN", "program": "The DFT code, and the DFT code for spin–orbit coupling, in r²SCAN's locally collinear form", "energy_above_hull_meV_per_atom": 0}, "notes_on_the_results": {"notes": ["By their coarse meshes of k-points, the list's energies can be several meV off.", "Spins are opposed in half of the Cu–Ir pairs at 2.90 Å. The spins form (001) layers 1.7 Å apart, two up and two down.", "This is the lowest state found from 11 collinear starts. The list's distances and energies, per Cu or Ir atom, are from rougher runs with fewer k-points, on the structure relaxed from parallel spins. With the two compared states relaxed and with the full k-points, this state lies 3.8 meV per Cu or Ir atom below parallel spins. The order that is lowest in the list has no final run to set against this one, so the pattern of the opposed spins is in doubt. The list leaves out further states, from −0.1 up. In the list, the states at 0 and +11.3 are metals.", "Without a U, the gap in r²SCAN of a compound with moments on an open d shell can be several times too narrow.", "The two runs' gaps are 0.37 eV with the coupling and 0.36 eV without it. The gap with the coupling is given as it stands, so its difference from the ground state's own gap includes the change of PAW data. With the coupling, single spins ended up to 23° from their starting order and axis, so its changes include that.", "With spin–orbit coupling, Ir's spin density can point many ways within each atom, and r²SCAN has no unique form for that. The run with it takes the locally collinear form, which follows the spin's direction at each point. The gap and Ir's spin can depend strongly on that choice, and on the code. The projected form, which is the DFT code's default and takes only the spin along one axis, tends to give narrower gaps, and the multicollinear form wider ones. None is known to be the most accurate.", "The integral of the spin density's size, whatever its direction, is 2.02 μB per formula unit with the coupling and 2.03 without it."]}}